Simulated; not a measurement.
{"formula": "Pd2Bi", "space_group": "Cmc2_1", "property": "orbital make-up of the electronic states", "method": {"name": "r²SCAN, with Löwdin's projections of the states", "program": "our DFT code", "known_error": "In our tests on 61 crystals, our DFT code and VASP agreed within 0.05 eV on a centre and 1 point on a share nine times in ten, but another choice of orbitals often changes a share by 10 to 60% of itself, and typically moves a centre by 0.1 eV, or by 0.3 for an early metal's d and 0.7 for a metal's p."}, "notes": ["Our DFT code projects the states on free atoms' orbitals, made orthogonal by Löwdin's method, and our own script averages over energy, so counts and shares are approximate.", "A shell's centre is the mean energy of the middle 80% of its filled states, over all its element's atoms, and its marks are the means around their 10% and 90% points. Its count includes its share of the bonds, so a formally empty shell has one too.", "Energies are from the Fermi level, and states are counted down to −12 eV, or −17 for Bi 6s and Bi 6p. A shell may have gaps between its marks, so its centre is a mean and needn't be a level. Weight in a distant band can pull a mark far out, and the centre too.", "Densities of states are of both spins, and are converged to about 5%, except beside narrow peaks and in dips. Those at the Fermi level are averaged over about 0.1 eV, so beside a steep edge they take in its tail.", "The rest of the states lies in shells that aren't named, such as most elements' outer s, or in no orbital, as between the atoms. Most metals' empty p shells aren't projected on, so their neighbours' counts and shares take in part of that weight.", "These states are calculated without spin–orbit coupling, which would split Bi 6p."], "caution": "The crystal's structure or ground state is in some doubt; see the notes after the results.", "structure": {"cell": {"a": 3.513, "b": 18.215, "c": 7.138}, "sites": [["Pd", "4a", 0, 0.0436, 0], ["Pd", "4a", 0, 0.1746, 0.4037], ["Pd", "4a", 0, 0.3318, 0.5604], ["Pd", "4a", 0, 0.4122, 0.1881], ["Bi", "4a", 0, 0.2065, 0.7829], ["Bi", "4a", 0, 0.4446, 0.8161]], "relaxed_in": "r²SCAN", "starting_structure": "a calculated one from the Alexandria database"}, "values": {"filled_shells": {"Pd 4d": {"electrons_per_atom": 9.4, "centre_eV": -2.79, "lower_mark_eV": -4.5, "upper_mark_eV": -1.4}, "Bi 6s": {"electrons_per_atom": 1.7, "centre_eV": -11.42, "lower_mark_eV": -12.5, "upper_mark_eV": -4.4}, "Bi 6p": {"electrons_per_atom": 3.1, "centre_eV": -3.92, "lower_mark_eV": -5.8, "upper_mark_eV": -0.7}}, "states_at_the_fermi_level_per_eV_per_atom": 0.27, "mean_states_per_eV_per_atom_in_ranges_from_the_fermi_level": {"−1.5 to 0 eV": 0.64, "−0.3 to 0 eV": 0.36, "0 to 0.3 eV": 0.26, "0 to 1.5 eV": 0.35}, "shares_at_the_fermi_level_percent": {"Pd 4d": 42, "Bi 6p": 40, "Bi 6s": 7, "the rest": 12}, "states_at_the_fermi_level_per_eV_per_atom_of_its_element": {"Pd 4d": 0.17, "Bi 6s": 0.053, "Bi 6p": 0.32}}, "ground_state": {"method": "r²SCAN", "program": "our DFT code", "energy_above_hull_meV_per_atom": 44, "magnetic_order": "none"}, "notes_on_the_results": {"notes": ["Within 1.5 eV of the Fermi level the density of states, per eV and atom and averaged over about 0.1 eV, is highest (1.46) at the lower end of that range. Within 1.5 eV of the Fermi level it is lowest (0.25) at +0.15 eV.", "The remaining notes are on the crystal's structure and ground state.", "Another structure of this formula, one from Alexandria in space group I4/mmm, lies 13 meV per atom below the crystal."]}, "run_times": {"this_property": ["Our DFT code, r²SCAN single point with density of states (12 atoms, 500 k-points, 3,249-point k-mesh for the density of states): 3.5 min on 16 vCPUs (Intel Xeon)."]}}